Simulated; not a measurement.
{"series": "The resistance of the Σ89 (994)[1-10] symmetric tilt boundary in cubic conductors", "what_changes": "the conductor, and with it any crystal structure and the boundary's lowest form, such as which element lies on its plane", "about": "These values are gathered from the members' own records, and the series may have further members that aren't given here. A pair of members is compared in the methods that have both. The methods disagree on it if two put it in opposite orders, each by more than any stated margin, and it's otherwise too close to tell if one is within that margin. Signs are counted likewise. A percentage is null where the mean size is within the margin. Agreement between methods doesn't show that they're right.", "quantities": [{"quantity": "the specific resistance at 300 K, in fΩ m²", "methods_and_checks": [{"for": ["Mo (bcc)", "Ta (bcc)"], "about": "Landauer transmission from plane-wave DFT, in r²SCAN, PBEsol and LAK (the meta-GGA of Lebeda, Aschebrock and Kümmel), across one flat, ordered boundary that r²SCAN relaxed from potentials' proposals. The resistance leaves out the perfect crystals' ballistic one. This method missed its lab check. As a share of what measured polycrystals show for each boundary crossed, which is itself uncertain by up to twofold, the median resistance of clean coincidence boundaries was about 90% in Al, 20% in Cu and 20% in Ni. Against less certain measurements it was about 50% in Au and 80% in Mo. Aluminium's coherent twin resisted 9 times as much as in its one measurement, in each of two programs. Earlier studies by this method missed too, as real boundaries in bulk metals resisted more than the calculated ones."}, {"for": ["W (bcc)"], "about": "Landauer transmission from plane-wave DFT, in r²SCAN, PBEsol, LAK (the meta-GGA of Lebeda, Aschebrock and Kümmel) and PBEsol+SOC (with spin–orbit coupling), across one flat, ordered boundary that r²SCAN relaxed from potentials' proposals. The resistance leaves out the perfect crystals' ballistic one. This method missed its lab check. As a share of what measured polycrystals show for each boundary crossed, which is itself uncertain by up to twofold, the median resistance of clean coincidence boundaries was about 90% in Al, 20% in Cu and 20% in Ni. Against less certain measurements it was about 50% in Au and 80% in Mo. Aluminium's coherent twin resisted 9 times as much as in its one measurement, in each of two programs. Earlier studies by this method missed too, as real boundaries in bulk metals resisted more than the calculated ones."}], "members": [{"member": "Mo (bcc)", "r²SCAN": 0.805, "PBEsol": 0.762, "LAK": 0.856}, {"member": "Ta (bcc)", "note": "The bicrystal in which it was searched was distorted even in its grains' middles, so thicker grains may have another form.", "r²SCAN": 1.04, "PBEsol": 0.957, "LAK": 1.16}, {"member": "W (bcc)", "note": "In the transmission's longer slab r²SCAN leaves a force of 0.12 eV/Å on a relaxed atom.", "r²SCAN": 1.35, "PBEsol": 1.23, "LAK": 1.6, "PBEsol+SOC": 1.47}], "agreement": {"margin": 0.02, "all methods": {"on_each_member's_sign": {"agree": 3, "disagree": 0}, "on_each_pair's_order": {"agree": 3, "disagree": 0}}, "PBEsol against r²SCAN": {"on_each_member's_sign": {"agree": 3, "disagree": 0}, "on_each_pair's_order": {"agree": 3, "disagree": 0}, "mean_difference": -0.082, "mean_absolute_difference_as_percent_of_the_mean_size": 7.7, "mean_absolute_difference_in_changes_between_members_as_percent_of_their_mean_size": 14.1}, "LAK against r²SCAN": {"on_each_member's_sign": {"agree": 3, "disagree": 0}, "on_each_pair's_order": {"agree": 3, "disagree": 0}, "mean_difference": 0.14, "mean_absolute_difference_as_percent_of_the_mean_size": 13.2, "mean_absolute_difference_in_changes_between_members_as_percent_of_their_mean_size": 36.5}}}]}